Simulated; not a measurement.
{"formula": "NaLi2CuH4", "space_group": "I-42m", "property": "Bader charges", "method": {"name": "r²SCAN, with Bader's analysis of the density", "program": "our DFT code", "known_error": "In our tests on over 100 crystals, our DFT code's and VASP's mean charges of an element differed by 0.01 e in the median, and by about 0.3 e at most, in perchlorates, where our DFT code's match a calculation with all the electrons."}, "notes": ["A Bader charge is not an oxidation state: in a salt it's usually smaller, and in an alloy it also counts how the atoms share the space.", "Our own script averages the atoms' charges, and gives any maximum of the density on a bond between two like atoms of a non-metal or metalloid to those atoms.", "The remaining notes are on the crystal's structure and ground state.", "The gap in r²SCAN is typically 20 to 30% too narrow, by our tests."], "values": {"mean_charges_e": {"Na": 0.83, "Li": 0.87, "Cu": 0.11, "H": -0.67}, "mean_basin_volumes_Å3": {"Na": 9.3, "Li": 3.7, "Cu": 18.0, "H": 11.1}}, "structure": {"cell": {"a": 4.785, "c": 6.928}, "sites": [["Na", "2a", 0, 0, 0], ["Li", "4d", 0, 0.5, 0.25], ["Cu", "2b", 0, 0, 0.5], ["H", "8i", 0.1953, 0.1953, 0.3656]], "relaxed_in": "r²SCAN", "starting_structure": "a calculated one from the Alexandria database"}, "ground_state": {"method": "r²SCAN", "program": "our DFT code", "energy_above_hull_meV_per_atom": 27, "magnetic_order": "none"}, "run_times": {"this_property": ["Our DFT code, r²SCAN single point with Bader charges (8 atoms, 8×8×8 k-mesh): 8 s on 4 vCPUs (Intel Xeon)."]}}